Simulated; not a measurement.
{"material": "amorphous Hf₅₀La₅₀ oxide", "family": "amorphous high-κ oxides", "design": {"base": "La", "second": "Hf", "second_percent": 50, "third": null, "third_percent": 0, "fourth": null, "fourth_percent": 0, "nitrogen": 0}, "nominal_atomic_percent": {"Hf": 18.18, "La": 18.18, "O": 63.64}, "method": "One cell of this glass, which learned potentials quenched from the melt and DFT then relaxed. One cell's values scatter about the glass's. Springs kept the hot anions from pairing. So fast a quench leaves more disorder than a real glass has, and the composition may really crystallise or unmix. VASP then calculated the cells in r²SCAN+rVV10 at one k-point, without spin. A cell counts as relaxed if no force is over 0.15 eV/Å. A learned potential proposes how the ions follow a strain or a field, and directions in which it slides are pinned. That can leave one cell's modulus a fifth too high. The moduli are Voigt's averages, an upper bound. Neighbours are counted within 1.32 times the cation's usual distance to its three nearest anions, and their means are over the cations. The mean bond length averages each kind of bond's median. The formation energy is from the elements' crystals and molecules, whose runs had their own cutoff and k-meshes, with no correction. The electrons' responses are plain r²SCAN's. The spectrum is of independent electrons on a finer mesh, with the empty bands raised by HSE06's shift. Tauc's line is fitted where α is 30,000 to 200,000 per cm, and no gap is given where it ends well below the cells' lowest transitions. The index is at 633 nm, from ε∞ in a finite field, with that spectrum's dispersion.", "check_against_measurements": {"summary": "Against measurements on dense films and bulk glasses of oxides and oxynitrides, this method's mean error, and its root-mean-square error in a change, were: density 1% low and 5% (45 cases); Young's modulus 18% low and 21% (29 cases); index 1% high and 3% (34 cases); dielectric constant κ 3% low and 37% (76 cases); Tauc gap 13% low and 23% (31 cases, and 1 with no value). Over amorphous materials of all sorts, they were 1% high and 2% for 50 bond lengths, and 1% high and 13% for 53 coordination numbers. No formation energy or thermal conductivity was compared.", "properties": {"density": {"bar": "met", "least_change_taken_as_resolved": "12%"}, "Young's modulus": {"bar": "missed, with an error in a change of 21% (23% among films), against a bar of 11% and 64% for predicting no change", "least_change_taken_as_resolved": "26%"}, "refractive index": {"bar": "missed, with an error in a change of 4.1% among films, against a bar of 3.5% and 19% for predicting no change", "least_change_taken_as_resolved": "7%"}, "dielectric constant κ": {"bar": "missed, with an error in a change of 37% (45% among films), against a bar of 15% and 90% for predicting no change", "least_change_taken_as_resolved": "57%"}, "Tauc gap": {"bar": "missed, with an error in a change of 23%, against a bar of 9% and 39% for predicting no change", "least_change_taken_as_resolved": "26%"}, "mean bond length": {"bar": "missed, with an error in a change of 2.7% among films, against a bar of 2% and 22% for predicting no change", "least_change_taken_as_resolved": "4%"}, "mean coordination number": {"bar": "missed, with an error in a change of 13% (15% among films), against a bar of 10% and 69% for predicting no change", "least_change_taken_as_resolved": "17%"}}}, "known_limit": "In the comparison with measurements, five of nine films with much La or Zr had a calculated κ of 1.6 to 1.8 times the measured one, though two of LaLuO₃ had a third too little. So a rise in κ that comes from adding either may not be real.", "atoms_in_the_cell": {"Hf": 18, "La": 18, "O": 63}, "density_g_per_cm3": 7.826, "youngs_modulus_gpa": 115.103, "mean_coordination": 6.639, "mean_bond_length_angstrom": 2.313, "formation_energy_ev_per_atom": -3.746, "static_dielectric_constant": 24.388, "refractive_index": 2.083, "tauc_gap_ev": 5.278, "bulk_modulus_gpa": 108.352, "shear_modulus_gpa": 43.503, "electronic_dielectric_constant": 4.213, "hse06_gap_between_levels_at_gamma_ev": 4.931, "failures": [], "structure_from_the_learned_potential": {"cubic_cell_side_angstrom": 11.302, "positions_angstrom": {"Hf": [[0.493, 0.439, 1.846], [1.912, 3.589, 8.464], [1.749, 9.511, 4.867], [2.788, 1.334, 3.891], [7.174, 8.272, 7.987], [9.236, 9.855, 10.103], [5.684, 10.049, 10.285], [1.332, 9.549, 10.164], [3.376, 9.526, 1.384], [8.085, 4.947, 8.234], [8.51, 5.414, 0.733], [5.492, 6.75, 0.069], [6.501, 1.754, 4.626], [7.276, 8.682, 2.096], [6.354, 3.72, 1.838], [4.328, 7.02, 3.267], [4.884, 4.033, 10.021], [3.78, 4.186, 3.564]], "La": [[3.628, 1.168, 0.071], [10.175, 2.706, 10.316], [10.151, 3.245, 6.443], [7.535, 1.125, 8.012], [10.833, 6.522, 9.871], [9.962, 3.074, 2.802], [1.864, 4.398, 0.716], [5.836, 9.693, 5.082], [4.093, 0.392, 7.108], [5.359, 4.46, 6.562], [7.638, 0.669, 1.12], [3.3, 8.127, 7.749], [0.621, 0.372, 7.468], [1.176, 5.713, 5.048], [9.366, 11.046, 4.624], [10.599, 8.156, 6.991], [8.622, 6.264, 4.628], [11.172, 7.97, 2.14]], "O": [[6.34, 3.782, 8.693], [5.246, 0.455, 9.348], [7.335, 10.404, 3.111], [0.788, 4.568, 9.991], [5.691, 3.691, 4.057], [1.045, 4.424, 6.871], [4.997, 5.413, 2.155], [7.201, 0.101, 5.744], [1.799, 8.538, 0.709], [6.173, 7.736, 3.706], [10.929, 10.107, 8.96], [0.167, 2.41, 8.483], [8.149, 8.424, 6.228], [0.793, 1.627, 3.456], [5.486, 9.251, 7.442], [1.191, 0.008, 11.252], [4.042, 5.919, 4.911], [3.597, 9.448, 5.76], [8.988, 8.093, 9.015], [3.556, 9.696, 10.605], [6.457, 4.964, 11.258], [7.9, 4.538, 6.214], [2.629, 1.813, 7.836], [8.315, 3.209, 0.906], [9.846, 5.866, 7.6], [4.925, 8.129, 1.46], [2.341, 10.173, 8.354], [7.925, 4.932, 2.651], [11.258, 9.978, 5.796], [5.426, 2.69, 0.221], [8.938, 8.052, 2.814], [6.425, 1.874, 2.565], [10.479, 5.774, 1.046], [5.819, 2.179, 6.516], [2.118, 0.175, 5.392], [9.005, 5.032, 10.114], [5.223, 10.799, 0.822], [5.751, 8.023, 9.867], [4.717, 0.641, 4.492], [10.752, 7.243, 4.647], [7.594, 9.732, 0.274], [2.972, 3.071, 4.938], [1.272, 7.789, 9.061], [10.463, 4.546, 4.464], [7.433, 10.146, 8.995], [8.991, 0.606, 10.296], [9.732, 0.904, 6.648], [3.75, 4.558, 8.245], [2.748, 0.028, 2.188], [3.935, 5.677, 10.798], [9.819, 0.57, 2.14], [6.627, 6.353, 7.837], [10.606, 8.823, 11.24], [2.409, 5.607, 2.851], [8.567, 2.029, 4.37], [7.45, 7.112, 0.741], [3.283, 2.8, 2.214], [0.527, 10.032, 3.097], [2.98, 8.543, 3.265], [0.314, 2.549, 0.99], [1.611, 7.842, 6.103], [8.826, 3.021, 8.343], [3.027, 3.114, 10.353]]}}, "structure_relaxed_by_dft": {"cubic_cell_side_angstrom": 11.256, "positions_angstrom": {"Hf": [[0.508, 0.461, 1.814], [1.907, 3.573, 8.427], [1.763, 9.457, 4.839], [2.803, 1.324, 3.872], [7.129, 8.219, 8.008], [9.211, 9.808, 10.081], [5.657, 9.988, 10.199], [1.36, 9.47, 10.09], [3.363, 9.5, 1.361], [8.027, 4.934, 8.182], [8.455, 5.386, 0.732], [5.442, 6.722, 0.149], [6.47, 1.725, 4.592], [7.244, 8.676, 2.101], [6.292, 3.714, 1.857], [4.311, 7.048, 3.313], [4.854, 4.05, 9.982], [3.736, 4.192, 3.553]], "La": [[3.607, 1.156, 11.251], [10.132, 2.715, 10.272], [10.11, 3.253, 6.405], [7.52, 1.123, 7.964], [10.776, 6.5, 9.853], [9.929, 3.07, 2.775], [1.857, 4.413, 0.705], [5.91, 9.623, 5.132], [4.089, 0.348, 7.081], [5.307, 4.423, 6.519], [7.584, 0.692, 1.087], [3.312, 8.002, 7.713], [0.62, 0.362, 7.436], [1.159, 5.707, 5.031], [9.379, 10.994, 4.543], [10.562, 8.142, 6.976], [8.577, 6.26, 4.62], [11.163, 7.918, 2.148]], "O": [[6.307, 3.768, 8.661], [5.237, 0.484, 9.334], [7.293, 10.401, 3.118], [0.769, 4.552, 9.926], [5.657, 3.677, 4.025], [1.045, 4.374, 6.813], [4.958, 5.451, 2.172], [7.208, 0.122, 5.747], [1.821, 8.455, 0.669], [6.183, 7.706, 3.73], [10.88, 10.018, 8.882], [0.174, 2.395, 8.451], [8.05, 8.407, 6.221], [0.787, 1.608, 3.477], [5.428, 9.273, 7.565], [1.213, 11.225, 11.183], [4.0, 5.913, 4.924], [3.661, 9.279, 5.664], [8.922, 8.03, 9.019], [3.547, 9.616, 10.52], [6.414, 4.957, 11.223], [7.827, 4.502, 6.168], [2.65, 1.79, 7.849], [8.279, 3.203, 0.891], [9.779, 5.849, 7.514], [4.926, 8.148, 1.521], [2.344, 10.094, 8.284], [7.875, 4.918, 2.65], [11.224, 9.943, 5.763], [5.377, 2.707, 0.231], [8.932, 8.092, 2.806], [6.365, 1.861, 2.542], [10.442, 5.714, 1.03], [5.779, 2.151, 6.482], [2.16, 0.136, 5.383], [8.924, 5.035, 10.056], [5.177, 10.745, 0.787], [5.763, 7.943, 9.865], [4.709, 0.599, 4.463], [10.715, 7.262, 4.62], [7.57, 9.696, 0.273], [2.994, 3.049, 4.945], [1.286, 7.705, 9.013], [10.41, 4.563, 4.425], [7.434, 10.112, 8.96], [8.982, 0.61, 10.252], [9.721, 0.923, 6.588], [3.713, 4.628, 8.22], [2.731, 0.046, 2.167], [3.876, 5.667, 10.811], [9.782, 0.564, 2.088], [6.543, 6.323, 7.763], [10.582, 8.755, 11.186], [2.343, 5.574, 2.843], [8.53, 2.021, 4.301], [7.405, 7.083, 0.791], [3.272, 2.798, 2.213], [0.511, 10.002, 3.086], [2.891, 8.507, 3.209], [0.359, 2.51, 0.983], [1.602, 7.804, 6.094], [8.789, 3.029, 8.307], [3.006, 3.124, 10.287]]}}, "run_times": ["melt and quench on the learned potential PET-MAD-S 1.6, 6 runs (99 atoms): 11,687 to 22,250 s each on 4 vCPUs (AMD EPYC).", "r²SCAN+rVV10 relaxation in VASP, 6 runs (99 atoms): 528 to 6,086 s each on 16 vCPUs (AMD EPYC, Intel Xeon).", "r²SCAN response to a field in VASP, 4 runs (99 atoms): 1,940 to 4,527 s each on 16 vCPUs (AMD EPYC, Intel Xeon).", "r²SCAN+rVV10 force constants in VASP, 4 runs (99 atoms): 1,030 to 1,768 s each on 16 vCPUs (AMD EPYC, Intel Xeon).", "r²SCAN+rVV10 elastic constants in VASP, 6 runs (99 atoms): 1,671 to 4,473 s each on 16 vCPUs (AMD EPYC, Intel Xeon).", "HSE06 levels in VASP, 4 runs (99 atoms): 299 to 805 s each on 16 vCPUs (AMD EPYC, Intel Xeon).", "r²SCAN optical spectrum in VASP, 4 runs (99 atoms): 818 to 1,587 s each on 16 vCPUs (AMD EPYC, Intel Xeon)."]}